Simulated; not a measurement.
{"series": "A free film of polar orthorhombic (Pca2₁) Hf0.5Zr0.5O2 with (001) faces, at its crystal's own lattice, with 2 × (H2O taken up) on each face of the cell, with 1 × (H⁺ taken off on the polarisation's positive face and H⁺ added on its negative one) in the cell", "what_changes": "the thickness", "about": "These values are gathered from the members' own records, and the series may have further members that aren't given here. A pair of members is compared in the methods that have both. The methods disagree on it if two put it in opposite orders, each by more than any stated margin, and it's otherwise too close to tell if one is within that margin. Signs are counted likewise. A percentage is null where the mean size is within the margin. Agreement between methods doesn't show that they're right.", "quantities": [{"quantity": "the mean surface energy of its two faces, against free H2O at 0 K, in J/m²", "methods_and_checks": ["Single points, in VASP unless another code is named, on r²SCAN+rVV10 structures that the learned potential PET-MAD searched, at 0 K with static nuclei. One-shot HSE06 is HSE06's energy and levels on r²SCAN+rVV10's orbitals, without self-consistency. It hasn't been checked against measurements. A search with twice the effort, from another seed, found a lower form, by over 0.02 J/m², in 3 of 34 films with an ending or moved ions that keep their phase. The largest gain was 0.09 J/m², or 8% of their mean surface energy. The records give the forms so found, but a film with no such start may have missed as much."], "members": [{"member": "2 layers", "note": "Its polar shift is only rough, and can be off by up to 40% of the crystal's. It's taken from its middle cations' bonded anions alone, as the film is too thin or too rearranged for their whole cages.", "r²SCAN+rVV10": -0.181, "r²SCAN": -0.216, "PBEsol": -0.262, "LDA": -0.573, "one-shot HSE06": -0.095, "HSE06": -0.1}, {"member": "3 layers", "note": "The bare film that its change counts from is only metastable, 0.79 J/m² over one that has left the phase, in r²SCAN+rVV10.", "r²SCAN+rVV10": -0.187, "r²SCAN": -0.224, "PBEsol": -0.287, "LDA": -0.611, "one-shot HSE06": -0.099, "HSE06": -0.105}, {"member": "4 layers", "r²SCAN+rVV10": -0.194, "r²SCAN": -0.233, "PBEsol": -0.293, "LDA": -0.616, "one-shot HSE06": -0.104, "HSE06": -0.109}, {"member": "6 layers", "r²SCAN+rVV10": -0.192, "r²SCAN": -0.231, "PBEsol": -0.294, "LDA": -0.62, "one-shot HSE06": -0.102, "HSE06": -0.107}, {"member": "8 layers", "r²SCAN+rVV10": -0.191, "r²SCAN": -0.231, "PBEsol": -0.292, "LDA": -0.615, "one-shot HSE06": -0.099, "HSE06": -0.104}, {"member": "12 layers", "note": "The bare film that its change counts from is only metastable, 0.99 J/m² over one that has left the phase, in r²SCAN+rVV10.", "r²SCAN+rVV10": -0.187, "r²SCAN": -0.225, "PBEsol": -0.289, "LDA": -0.61, "one-shot HSE06": -0.089}], "agreement": {"margin": 0.02, "all methods": {"on_each_member's_sign": {"agree": 6, "disagree": 0}, "on_each_pair's_order": {"agree": 0, "disagree": 0, "too_close_to_tell": 15}}, "r²SCAN against r²SCAN+rVV10": {"on_each_member's_sign": {"agree": 6, "disagree": 0}, "on_each_pair's_order": {"agree": 0, "disagree": 0, "too_close_to_tell": 15}, "mean_difference": -0.038, "mean_absolute_difference_as_percent_of_the_mean_size": 20.1, "mean_absolute_difference_in_changes_between_members_as_percent_of_their_mean_size": null}, "PBEsol against r²SCAN+rVV10": {"on_each_member's_sign": {"agree": 6, "disagree": 0}, "on_each_pair's_order": {"agree": 0, "disagree": 0, "too_close_to_tell": 15}, "mean_difference": -0.0975, "mean_absolute_difference_as_percent_of_the_mean_size": 51.7, "mean_absolute_difference_in_changes_between_members_as_percent_of_their_mean_size": null}, "LDA against r²SCAN+rVV10": {"on_each_member's_sign": {"agree": 6, "disagree": 0}, "on_each_pair's_order": {"agree": 0, "disagree": 0, "too_close_to_tell": 15}, "mean_difference": -0.419, "mean_absolute_difference_as_percent_of_the_mean_size": 222.0, "mean_absolute_difference_in_changes_between_members_as_percent_of_their_mean_size": null}, "one-shot HSE06 against r²SCAN+rVV10": {"on_each_member's_sign": {"agree": 6, "disagree": 0}, "on_each_pair's_order": {"agree": 0, "disagree": 0, "too_close_to_tell": 15}, "mean_difference": 0.0907, "mean_absolute_difference_as_percent_of_the_mean_size": 48.1, "mean_absolute_difference_in_changes_between_members_as_percent_of_their_mean_size": null}, "HSE06 against r²SCAN+rVV10": {"on_each_member's_sign": {"agree": 5, "disagree": 0}, "on_each_pair's_order": {"agree": 0, "disagree": 0, "too_close_to_tell": 10}, "mean_difference": 0.084, "mean_absolute_difference_as_percent_of_the_mean_size": 44.4, "mean_absolute_difference_in_changes_between_members_as_percent_of_their_mean_size": null}}}, {"quantity": "the film's energy over the compound's usual crystal, against free H2O at 0 K, in meV per cation", "methods_and_checks": ["Single points, in VASP unless another code is named, on r²SCAN+rVV10 structures that the learned potential PET-MAD searched, at 0 K with static nuclei. One-shot HSE06 is HSE06's energy and levels on r²SCAN+rVV10's orbitals, without self-consistency. It hasn't been checked against measurements. A search with twice the effort, from another seed, found a lower form, by over 0.02 J/m², in 3 of 34 films with an ending or moved ions that keep their phase. The largest gain was 0.09 J/m², or 8% of their mean surface energy. The records give the forms so found, but a film with no such start may have missed as much."], "members": [{"member": "2 layers", "note": "Its polar shift is only rough, and can be off by up to 40% of the crystal's. It's taken from its middle cations' bonded anions alone, as the film is too thin or too rearranged for their whole cages.", "r²SCAN+rVV10": -109.9, "r²SCAN": -122.5, "PBEsol": -160.4, "LDA": -428.9, "one-shot HSE06": -11.3, "HSE06": -15.3}, {"member": "3 layers", "note": "The bare film that its change counts from is only metastable, 0.79 J/m² over one that has left the phase, in r²SCAN+rVV10.", "r²SCAN+rVV10": -63.6, "r²SCAN": -68.2, "PBEsol": -101.9, "LDA": -292.4, "one-shot HSE06": 12.2, "HSE06": 9.6}, {"member": "4 layers", "r²SCAN+rVV10": -40.5, "r²SCAN": -40.7, "PBEsol": -65.0, "LDA": -210.3, "one-shot HSE06": 23.7, "HSE06": 22.1}, {"member": "6 layers", "r²SCAN+rVV10": -13.6, "r²SCAN": -8.3, "PBEsol": -25.0, "LDA": -126.5, "one-shot HSE06": 38.7, "HSE06": 37.8}, {"member": "8 layers", "r²SCAN+rVV10": -0.1, "r²SCAN": 7.8, "PBEsol": -4.5, "LDA": -83.0, "one-shot HSE06": 46.2, "HSE06": 45.7}, {"member": "12 layers", "note": "The bare film that its change counts from is only metastable, 0.99 J/m² over one that has left the phase, in r²SCAN+rVV10.", "r²SCAN+rVV10": 13.6, "r²SCAN": 24.3, "PBEsol": 16.1, "LDA": -40.0, "one-shot HSE06": 54.6}], "agreement": {"margin": 3.0, "all methods": {"on_each_member's_sign": {"agree": 1, "disagree": 5}, "on_each_pair's_order": {"agree": 15, "disagree": 0}}, "r²SCAN against r²SCAN+rVV10": {"on_each_member's_sign": {"agree": 5, "disagree": 0, "too_close_to_tell": 1}, "on_each_pair's_order": {"agree": 15, "disagree": 0}, "mean_difference": 1.08, "mean_absolute_difference_as_percent_of_the_mean_size": 17.1, "mean_absolute_difference_in_changes_between_members_as_percent_of_their_mean_size": 19.1}, "PBEsol against r²SCAN+rVV10": {"on_each_member's_sign": {"agree": 5, "disagree": 0, "too_close_to_tell": 1}, "on_each_pair's_order": {"agree": 15, "disagree": 0}, "mean_difference": -21.1, "mean_absolute_difference_as_percent_of_the_mean_size": 54.5, "mean_absolute_difference_in_changes_between_members_as_percent_of_their_mean_size": 45.5}, "LDA against r²SCAN+rVV10": {"on_each_member's_sign": {"agree": 4, "disagree": 1, "too_close_to_tell": 1}, "on_each_pair's_order": {"agree": 15, "disagree": 0}, "mean_difference": -161.0, "mean_absolute_difference_as_percent_of_the_mean_size": 400.7, "mean_absolute_difference_in_changes_between_members_as_percent_of_their_mean_size": 218.2}, "one-shot HSE06 against r²SCAN+rVV10": {"on_each_member's_sign": {"agree": 2, "disagree": 3, "too_close_to_tell": 1}, "on_each_pair's_order": {"agree": 15, "disagree": 0}, "mean_difference": 63.0, "mean_absolute_difference_as_percent_of_the_mean_size": 156.7, "mean_absolute_difference_in_changes_between_members_as_percent_of_their_mean_size": 46.5}, "HSE06 against r²SCAN+rVV10": {"on_each_member's_sign": {"agree": 1, "disagree": 3, "too_close_to_tell": 1}, "on_each_pair's_order": {"agree": 10, "disagree": 0}, "mean_difference": 65.5, "mean_absolute_difference_as_percent_of_the_mean_size": 143.9, "mean_absolute_difference_in_changes_between_members_as_percent_of_their_mean_size": 44.3}}}, {"quantity": "the film's gap, in eV", "methods_and_checks": ["Single points, in VASP unless another code is named, on r²SCAN+rVV10 structures that the learned potential PET-MAD searched, at 0 K with static nuclei. One-shot HSE06 is HSE06's energy and levels on r²SCAN+rVV10's orbitals, without self-consistency. The crystals' ionisation energies in HSE06, one-shot or self-consistent, against 9 from photoemission on oxides and GaN: 7% off on average (our mark is 10%), and 3 are too large in size; the changes between them are 71% off (mark 50%), and 24 of 27 go the right way. This missed our marks. A search with twice the effort, from another seed, found a lower form, by over 0.02 J/m², in 3 of 34 films with an ending or moved ions that keep their phase. The largest gain was 0.09 J/m², or 8% of their mean surface energy. The records give the forms so found, but a film with no such start may have missed as much. With hydrogen on the faces, the levels depend on which of several nearly tied arrangements is lowest. In 33 of our first 94 watered films with several forms, those within 0.1 eV of each other differed by over 0.5 eV in the vacuum's step, and by up to 1.9 eV, or 30% of an ionisation energy. One-shot gaps are wider than self-consistent ones by 10% in TiO2, 32% in CeO2, and within 5% of them in our other compounds that had both."], "members": [{"member": "2 layers", "note": "Its polar shift is only rough, and can be off by up to 40% of the crystal's. It's taken from its middle cations' bonded anions alone, as the film is too thin or too rearranged for their whole cages.", "r²SCAN+rVV10": 4.71, "one-shot HSE06": 5.99, "HSE06": 5.89}, {"member": "3 layers", "note": "The bare film that its change counts from is only metastable, 0.79 J/m² over one that has left the phase, in r²SCAN+rVV10.", "r²SCAN+rVV10": 4.63, "one-shot HSE06": 5.89, "HSE06": 5.65}, {"member": "4 layers", "r²SCAN+rVV10": 4.6, "one-shot HSE06": 5.78, "HSE06": 5.59}, {"member": "6 layers", "r²SCAN+rVV10": 4.5, "one-shot HSE06": 5.75, "HSE06": 5.4}, {"member": "8 layers", "r²SCAN+rVV10": 4.33, "one-shot HSE06": 5.59, "HSE06": 5.18}, {"member": "12 layers", "note": "The bare film that its change counts from is only metastable, 0.99 J/m² over one that has left the phase, in r²SCAN+rVV10.", "r²SCAN+rVV10": 4.03, "one-shot HSE06": 5.27}], "agreement": {"margin": 0.05, "all methods": {"on_each_member's_sign": {"agree": 6, "disagree": 0}, "on_each_pair's_order": {"agree": 13, "disagree": 0, "too_close_to_tell": 2}}, "one-shot HSE06 against r²SCAN+rVV10": {"on_each_member's_sign": {"agree": 6, "disagree": 0}, "on_each_pair's_order": {"agree": 13, "disagree": 0, "too_close_to_tell": 2}, "mean_difference": 1.24, "mean_absolute_difference_as_percent_of_the_mean_size": 27.9, "mean_absolute_difference_in_changes_between_members_as_percent_of_their_mean_size": 13.0}, "HSE06 against r²SCAN+rVV10": {"on_each_member's_sign": {"agree": 5, "disagree": 0}, "on_each_pair's_order": {"agree": 9, "disagree": 0, "too_close_to_tell": 1}, "mean_difference": 0.988, "mean_absolute_difference_as_percent_of_the_mean_size": 21.7, "mean_absolute_difference_in_changes_between_members_as_percent_of_their_mean_size": 87.6}}}, {"quantity": "the crystal's ionisation energy through the film's faces, as their mean, in eV", "methods_and_checks": ["Single points, in VASP unless another code is named, on r²SCAN+rVV10 structures that the learned potential PET-MAD searched, at 0 K with static nuclei. One-shot HSE06 is HSE06's energy and levels on r²SCAN+rVV10's orbitals, without self-consistency. The crystals' ionisation energies in HSE06, one-shot or self-consistent, against 9 from photoemission on oxides and GaN: 7% off on average (our mark is 10%), and 3 are too large in size; the changes between them are 71% off (mark 50%), and 24 of 27 go the right way. This missed our marks. A search with twice the effort, from another seed, found a lower form, by over 0.02 J/m², in 3 of 34 films with an ending or moved ions that keep their phase. The largest gain was 0.09 J/m², or 8% of their mean surface energy. The records give the forms so found, but a film with no such start may have missed as much. With hydrogen on the faces, the levels depend on which of several nearly tied arrangements is lowest. In 33 of our first 94 watered films with several forms, those within 0.1 eV of each other differed by over 0.5 eV in the vacuum's step, and by up to 1.9 eV, or 30% of an ionisation energy. One-shot gaps are wider than self-consistent ones by 10% in TiO2, 32% in CeO2, and within 5% of them in our other compounds that had both."], "members": [{"member": "2 layers", "note": "Its polar shift is only rough, and can be off by up to 40% of the crystal's. It's taken from its middle cations' bonded anions alone, as the film is too thin or too rearranged for their whole cages.", "r²SCAN+rVV10": 6.15, "one-shot HSE06": 6.9, "HSE06": 6.88}, {"member": "3 layers", "note": "The bare film that its change counts from is only metastable, 0.79 J/m² over one that has left the phase, in r²SCAN+rVV10.", "r²SCAN+rVV10": 5.92, "one-shot HSE06": 6.67, "HSE06": 6.64}, {"member": "4 layers", "r²SCAN+rVV10": 5.87, "one-shot HSE06": 6.62, "HSE06": 6.59}, {"member": "6 layers", "r²SCAN+rVV10": 5.75, "one-shot HSE06": 6.5, "HSE06": 6.47}, {"member": "8 layers", "r²SCAN+rVV10": 5.75, "one-shot HSE06": 6.5, "HSE06": 6.47}, {"member": "12 layers", "note": "The bare film that its change counts from is only metastable, 0.99 J/m² over one that has left the phase, in r²SCAN+rVV10.", "r²SCAN+rVV10": 5.74, "one-shot HSE06": 6.49}], "agreement": {"margin": 0.05, "all methods": {"on_each_member's_sign": {"agree": 6, "disagree": 0}, "on_each_pair's_order": {"agree": 11, "disagree": 0, "too_close_to_tell": 4}}, "one-shot HSE06 against r²SCAN+rVV10": {"on_each_member's_sign": {"agree": 6, "disagree": 0}, "on_each_pair's_order": {"agree": 11, "disagree": 0, "too_close_to_tell": 4}, "mean_difference": 0.75, "mean_absolute_difference_as_percent_of_the_mean_size": 12.8, "mean_absolute_difference_in_changes_between_members_as_percent_of_their_mean_size": 0.0}, "HSE06 against r²SCAN+rVV10": {"on_each_member's_sign": {"agree": 5, "disagree": 0}, "on_each_pair's_order": {"agree": 8, "disagree": 0, "too_close_to_tell": 2}, "mean_difference": 0.722, "mean_absolute_difference_as_percent_of_the_mean_size": 12.3, "mean_absolute_difference_in_changes_between_members_as_percent_of_their_mean_size": 2.1}}}, {"quantity": "the mean surface stress, in N/m", "methods_and_checks": ["Single points, in VASP unless another code is named, on r²SCAN+rVV10 structures that the learned potential PET-MAD searched, at 0 K with static nuclei. One-shot HSE06 is HSE06's energy and levels on r²SCAN+rVV10's orbitals, without self-consistency. It hasn't been checked against measurements. A search with twice the effort, from another seed, found a lower form, by over 0.02 J/m², in 3 of 34 films with an ending or moved ions that keep their phase. The largest gain was 0.09 J/m², or 8% of their mean surface energy. The records give the forms so found, but a film with no such start may have missed as much."], "members": [{"member": "2 layers", "note": "Its polar shift is only rough, and can be off by up to 40% of the crystal's. It's taken from its middle cations' bonded anions alone, as the film is too thin or too rearranged for their whole cages.", "r²SCAN+rVV10": -0.79}, {"member": "3 layers", "note": "The bare film that its change counts from is only metastable, 0.79 J/m² over one that has left the phase, in r²SCAN+rVV10.", "r²SCAN+rVV10": -0.69}, {"member": "4 layers", "r²SCAN+rVV10": -0.61}, {"member": "6 layers", "r²SCAN+rVV10": -0.61}, {"member": "8 layers", "r²SCAN+rVV10": -0.48}, {"member": "12 layers", "note": "The bare film that its change counts from is only metastable, 0.99 J/m² over one that has left the phase, in r²SCAN+rVV10.", "r²SCAN+rVV10": -0.27}]}, {"quantity": "the vacuum's level beside the polarisation's negative face, over that beside its positive one, in eV", "methods_and_checks": ["Single points, in VASP unless another code is named, on r²SCAN+rVV10 structures that the learned potential PET-MAD searched, at 0 K with static nuclei. One-shot HSE06 is HSE06's energy and levels on r²SCAN+rVV10's orbitals, without self-consistency. It hasn't been checked against measurements. A search with twice the effort, from another seed, found a lower form, by over 0.02 J/m², in 3 of 34 films with an ending or moved ions that keep their phase. The largest gain was 0.09 J/m², or 8% of their mean surface energy. The records give the forms so found, but a film with no such start may have missed as much. With hydrogen on the faces, the levels depend on which of several nearly tied arrangements is lowest. In 33 of our first 94 watered films with several forms, those within 0.1 eV of each other differed by over 0.5 eV in the vacuum's step, and by up to 1.9 eV, or 30% of an ionisation energy."], "members": [{"member": "2 layers", "note": "Its polar shift is only rough, and can be off by up to 40% of the crystal's. It's taken from its middle cations' bonded anions alone, as the film is too thin or too rearranged for their whole cages.", "r²SCAN+rVV10": 0.18, "r²SCAN": 0.18, "PBEsol": 0.18, "LDA": 0.17}, {"member": "3 layers", "note": "The bare film that its change counts from is only metastable, 0.79 J/m² over one that has left the phase, in r²SCAN+rVV10.", "r²SCAN+rVV10": -0.46, "r²SCAN": -0.45, "PBEsol": -0.43, "LDA": -0.44}, {"member": "4 layers", "r²SCAN+rVV10": -0.41, "r²SCAN": -0.41, "PBEsol": -0.38, "LDA": -0.38}, {"member": "6 layers", "r²SCAN+rVV10": -0.53, "r²SCAN": -0.53, "PBEsol": -0.48, "LDA": -0.48}, {"member": "8 layers", "r²SCAN+rVV10": -0.69, "r²SCAN": -0.7, "PBEsol": -0.58, "LDA": -0.61}, {"member": "12 layers", "note": "The bare film that its change counts from is only metastable, 0.99 J/m² over one that has left the phase, in r²SCAN+rVV10.", "r²SCAN+rVV10": -0.98, "r²SCAN": -0.99, "PBEsol": -0.77, "LDA": -0.85}], "agreement": {"margin": 0.05, "all methods": {"on_each_member's_sign": {"agree": 6, "disagree": 0}, "on_each_pair's_order": {"agree": 13, "disagree": 0, "too_close_to_tell": 2}}, "r²SCAN against r²SCAN+rVV10": {"on_each_member's_sign": {"agree": 6, "disagree": 0}, "on_each_pair's_order": {"agree": 14, "disagree": 0, "too_close_to_tell": 1}, "mean_difference": -0.00167, "mean_absolute_difference_as_percent_of_the_mean_size": 0.9, "mean_absolute_difference_in_changes_between_members_as_percent_of_their_mean_size": 1.9}, "PBEsol against r²SCAN+rVV10": {"on_each_member's_sign": {"agree": 6, "disagree": 0}, "on_each_pair's_order": {"agree": 13, "disagree": 0, "too_close_to_tell": 2}, "mean_difference": 0.0717, "mean_absolute_difference_as_percent_of_the_mean_size": 13.2, "mean_absolute_difference_in_changes_between_members_as_percent_of_their_mean_size": 19.5}, "LDA against r²SCAN+rVV10": {"on_each_member's_sign": {"agree": 6, "disagree": 0}, "on_each_pair's_order": {"agree": 13, "disagree": 0, "too_close_to_tell": 2}, "mean_difference": 0.05, "mean_absolute_difference_as_percent_of_the_mean_size": 9.8, "mean_absolute_difference_in_changes_between_members_as_percent_of_their_mean_size": 13.4}}}, {"quantity": "the polar shift in the film's middle, as a percentage of the crystal's", "methods_and_checks": ["Single points, in VASP unless another code is named, on r²SCAN+rVV10 structures that the learned potential PET-MAD searched, at 0 K with static nuclei. One-shot HSE06 is HSE06's energy and levels on r²SCAN+rVV10's orbitals, without self-consistency. It hasn't been checked against measurements. A search with twice the effort, from another seed, found a lower form, by over 0.02 J/m², in 3 of 34 films with an ending or moved ions that keep their phase. The largest gain was 0.09 J/m², or 8% of their mean surface energy. The records give the forms so found, but a film with no such start may have missed as much. With hydrogen on the faces, the levels depend on which of several nearly tied arrangements is lowest. In 33 of our first 94 watered films with several forms, those within 0.1 eV of each other differed by over 0.5 eV in the vacuum's step, and by up to 1.9 eV, or 30% of an ionisation energy."], "members": [{"member": "2 layers", "note": "Its polar shift is only rough, and can be off by up to 40% of the crystal's. It's taken from its middle cations' bonded anions alone, as the film is too thin or too rearranged for their whole cages."}, {"member": "3 layers", "note": "The bare film that its change counts from is only metastable, 0.79 J/m² over one that has left the phase, in r²SCAN+rVV10.", "r²SCAN+rVV10": 104.0}, {"member": "4 layers", "r²SCAN+rVV10": 106.0}, {"member": "6 layers", "r²SCAN+rVV10": 108.0}, {"member": "8 layers", "r²SCAN+rVV10": 108.0}, {"member": "12 layers", "note": "The bare film that its change counts from is only metastable, 0.99 J/m² over one that has left the phase, in r²SCAN+rVV10.", "r²SCAN+rVV10": 108.0}]}, {"quantity": "the energy of the change from the bare film, against free H2O at 0 K, in eV for the whole cell", "methods_and_checks": ["Single points, in VASP unless another code is named, on r²SCAN+rVV10 structures that the learned potential PET-MAD searched, at 0 K with static nuclei. One-shot HSE06 is HSE06's energy and levels on r²SCAN+rVV10's orbitals, without self-consistency. It hasn't been checked against measurements. A search with twice the effort, from another seed, found a lower form, by over 0.02 J/m², in 3 of 34 films with an ending or moved ions that keep their phase. The largest gain was 0.09 J/m², or 8% of their mean surface energy. The records give the forms so found, but a film with no such start may have missed as much."], "members": [{"member": "3 layers", "note": "The bare film that its change counts from is only metastable, 0.79 J/m² over one that has left the phase, in r²SCAN+rVV10.", "r²SCAN+rVV10": -9.019, "r²SCAN": -8.331, "PBEsol": -8.135, "LDA": -10.02, "one-shot HSE06": -7.453, "HSE06": -7.46}, {"member": "12 layers", "note": "The bare film that its change counts from is only metastable, 0.99 J/m² over one that has left the phase, in r²SCAN+rVV10.", "r²SCAN+rVV10": -10.651, "r²SCAN": -9.899, "PBEsol": -9.583, "LDA": -11.46}], "agreement": {"margin": 0.03, "all methods": {"on_each_member's_sign": {"agree": 2, "disagree": 0}, "on_each_pair's_order": {"agree": 1, "disagree": 0}}, "r²SCAN against r²SCAN+rVV10": {"on_each_member's_sign": {"agree": 2, "disagree": 0}, "on_each_pair's_order": {"agree": 1, "disagree": 0}, "mean_difference": 0.72, "mean_absolute_difference_as_percent_of_the_mean_size": 7.3, "mean_absolute_difference_in_changes_between_members_as_percent_of_their_mean_size": 3.9}, "PBEsol against r²SCAN+rVV10": {"on_each_member's_sign": {"agree": 2, "disagree": 0}, "on_each_pair's_order": {"agree": 1, "disagree": 0}, "mean_difference": 0.976, "mean_absolute_difference_as_percent_of_the_mean_size": 9.9, "mean_absolute_difference_in_changes_between_members_as_percent_of_their_mean_size": 11.3}, "LDA against r²SCAN+rVV10": {"on_each_member's_sign": {"agree": 2, "disagree": 0}, "on_each_pair's_order": {"agree": 1, "disagree": 0}, "mean_difference": -0.905, "mean_absolute_difference_as_percent_of_the_mean_size": 9.2, "mean_absolute_difference_in_changes_between_members_as_percent_of_their_mean_size": 11.8}}}]}